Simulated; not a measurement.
{"formula": "VRh5Zn2", "space_group": "I4/mmm", "property": "magnetic ground state among collinear orders", "method": {"name": "r²SCAN", "program": "dft", "known_error": "On metals of V to Ni other than oxides and halides in our tests, it told rightly whether a magnet has a net moment or is an antiferromagnet in 82 of 96, made strong magnets' net moments 14% too large on average, and gave moments to 13 of 22 that have no magnetic order. Its competing phases and elements may have used any of our builds. Put on one zero, their energies agreed within 0.13 meV per atom in nine of ten, but about one magnetic run in fifty ended in another state."}, "values": {"magnetic_order": "none", "kind_of_order_is_decided_in_this_method": true, "net_moment_μB_per_formula_unit": 0.0}, "structure": {"cell": {"a": 3.906, "c": 14.062}, "sites": [["V", "2a", 0, 0, 0], ["Rh", "2b", 0, 0, 0.5], ["Rh", "8g", 0, 0.5, 0.1253], ["Zn", "4e", 0, 0, 0.2499]], "relaxed_in": "r²SCAN", "starting_structure": "a calculated one from the Alexandria database"}, "ground_state": {"method": "r²SCAN", "program": "dft", "energy_above_hull_meV_per_atom": 33}, "notes_on_the_results": {"notes": ["No lower state came from starting with parallel or opposed spins."]}}